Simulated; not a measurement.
{"formula": "KC3O4N5", "space_group": "P2_1/c", "property": "electric field gradients and quadrupole couplings", "method": {"name": "r²SCAN", "program": "dft", "known_error": "In our tests on 74 crystals, 83 quadrupole couplings of various elements lay typically 10% from the measured ones, and within 25% four times in five, though small ones can be far off."}, "notes": ["The gradients are for atoms at rest. Vzz is the tensor's principal value of largest size. A coupling is the size of eQVzz/h, for the isotope's tabulated quadrupole moment Q (Stone, IAEA, INDC(NDS)-0833, 2021). A site's number counts its element's sites in the structure's order.", "The remaining notes are on the crystal's structure and ground state.", "The gap in r²SCAN is typically 20 to 30% too narrow, by our tests."], "caution": "Some of these results are doubtful; see the notes after them.", "values": {"sites": {"K": {"Vzz_1e21_V_per_m2": 1.53, "asymmetry": 0.29, "isotope": "39K", "quadrupole_coupling_size_MHz": 2.23, "highest_NQR_line_MHz": 1.13}, "C1": {"Vzz_1e21_V_per_m2": 1.88, "asymmetry": 0.32}, "C2": {"Vzz_1e21_V_per_m2": 2.44, "asymmetry": 0.41}, "C3": {"Vzz_1e21_V_per_m2": 1.0, "asymmetry": 0.76}, "O1": {"Vzz_1e21_V_per_m2": -21.3, "asymmetry": 0.82, "isotope": "17O", "quadrupole_coupling_size_MHz": 13.2, "highest_NQR_line_MHz": 3.59}, "O2": {"Vzz_1e21_V_per_m2": -22.3, "asymmetry": 0.71, "isotope": "17O", "quadrupole_coupling_size_MHz": 13.8, "highest_NQR_line_MHz": 3.83}, "O3": {"Vzz_1e21_V_per_m2": -22.1, "asymmetry": 0.69, "isotope": "17O", "quadrupole_coupling_size_MHz": 13.7, "highest_NQR_line_MHz": 3.82}, "O4": {"Vzz_1e21_V_per_m2": -22.3, "asymmetry": 0.71, "isotope": "17O", "quadrupole_coupling_size_MHz": 13.8, "highest_NQR_line_MHz": 3.84}, "N1": {"Vzz_1e21_V_per_m2": -1.81, "asymmetry": 0.43, "Vzz_axis": "at 58° to its shortest bond (to O)", "isotope": "14N", "quadrupole_coupling_size_MHz": 0.892, "highest_NQR_line_MHz": 0.765}, "N2": {"Vzz_1e21_V_per_m2": -9.33, "asymmetry": 0.18, "Vzz_axis": "at 63° to its shortest bond (to N)", "isotope": "14N", "quadrupole_coupling_size_MHz": 4.61, "highest_NQR_line_MHz": 3.66}, "N3": {"Vzz_1e21_V_per_m2": -8.83, "asymmetry": 0.38, "Vzz_axis": "at 65° to its shortest bond (to N)", "isotope": "14N", "quadrupole_coupling_size_MHz": 4.36, "highest_NQR_line_MHz": 3.69}, "N4": {"Vzz_1e21_V_per_m2": -1.48, "asymmetry": 0.86, "Vzz_axis": "at 63° to its shortest bond (to O)", "isotope": "14N", "quadrupole_coupling_size_MHz": 0.732, "highest_NQR_line_MHz": 0.705}, "N5": {"Vzz_1e21_V_per_m2": -10.9, "asymmetry": 0.18, "Vzz_axis": "at 61° to its shortest bond (to N)", "isotope": "14N", "quadrupole_coupling_size_MHz": 5.4, "highest_NQR_line_MHz": 4.29}}}, "structure": {"cell": {"a": 8.904, "b": 4.856, "c": 15.8, "beta": 98.31}, "sites": [["K", "4e", 0.1992, 0.1915, 0.114], ["C", "4e", 0.1766, 0.5334, 0.8792], ["C", "4e", 0.3324, 0.584, 0.8817], ["C", "4e", 0.3615, 0.7063, 0.4434], ["O", "4e", 0.0484, 0.6967, 0.1453], ["O", "4e", 0.1363, 0.163, 0.79], ["O", "4e", 0.3992, 0.0735, 0.2562], ["O", "4e", 0.4299, 0.5618, 0.1314], ["N", "4e", 0.0825, 0.1785, 0.3383], ["N", "4e", 0.1194, 0.7012, 0.9342], ["N", "4e", 0.229, 0.6368, 0.4714], ["N", "4e", 0.4396, 0.0268, 0.3322], ["N", "4e", 0.5008, 0.081, 0.0318]], "relaxed_in": "r²SCAN", "starting_structure": "a measured one from the Crystallography Open Database"}, "ground_state": {"method": "r²SCAN", "program": "dft", "energy_above_hull_meV_per_atom": 751, "magnetic_order": "none"}, "notes_on_the_results": {"notes": ["By Löwdin's projections, N2's p orbital along the axis of Vzz holds 1.54 electrons, and the two across it 1.10 each on average; N3's p orbital along the axis of Vzz holds 1.54 electrons, and the two across it 1.11 each on average; N5's p orbital along the axis of Vzz holds 1.56 electrons, and the two across it 1.06 each on average. These counts move charge from anions to cations, so they compare only between sites with like neighbours, and to about 0.03 electron. In our tests such counts followed large changes of a gradient, but not always those of about 10%.", "Where the asymmetry is near 1, Vzz's sign and axis say little."]}, "run_times": {"this_property": ["r²SCAN single point with electric field gradients (52 atoms, 60 k-points): 14 s on 16 vCPUs (AMD EPYC).", "r²SCAN single point (52 atoms, 60 k-points): 33 s on 16 vCPUs (AMD EPYC).", "Together these used 13 vCPU-minutes."]}}